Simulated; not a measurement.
{"formula": "Sr2CoO4", "space_group": "Pmmn", "property": "orbital make-up of the electronic states", "method": {"name": "r²SCAN+U (U = 2.3 eV on Co), with Löwdin's projections of the states", "program": "our DFT code", "known_error": "In our tests on eleven compounds of Cr to Ni, VASP's U, which acts on other orbitals than our DFT code's, gave the d states 1 to 9 points more of the valence edge, in one made the lowest empty state another band's, and moved the d states' centre up by up to 0.4 eV and the anion's p down by up to 0.6 in the five where those were compared, while another choice of orbitals often changes a share by 10 to 60% of itself."}, "notes": ["Our DFT code projects the states on free atoms' orbitals, made orthogonal by Löwdin's method, and our own script averages over energy, so counts and shares are approximate.", "A shell's centre is the mean energy of the middle 80% of its filled states, over all its element's atoms, and its marks are the means around their 10% and 90% points. Its count includes its share of the bonds, so a formally empty shell has one too.", "What a shell has below the lowest energy that is counted, as in the 2s bands of N, O and F, is left out, so its count can be short.", "Energies are from the Fermi level, and states are counted down to −12 eV. A shell may have gaps between its marks, so its centre is a mean and needn't be a level. Weight in a distant band can pull a mark far out, and the centre too.", "The U lowers the filled states of the shell that it acts on and raises the empty ones, so these figures depend on its size.", "Densities of states are of both spins, and are converged to about 5%, except beside narrow peaks and in dips. Those at the Fermi level are averaged over about 0.1 eV, so beside a steep edge they take in its tail.", "The rest of the states lies in shells that aren't named, such as most elements' outer s, or in no orbital, as between the atoms. Most metals' empty p shells aren't projected on, so their neighbours' counts and shares take in part of that weight.", "The empty d shell of Sr is projected on for the shares, and not for the counts.", "The d shell of Sr is wide enough to take in part of the neighbours' states, so its weight at the Fermi level can be too high.", "The remaining notes are on the crystal's structure and ground state.", "r²SCAN+U can choose the wrong magnetic order, or give one to a crystal that really has none."], "caution": "The crystal's structure or ground state is in some doubt; see the notes after the results.", "structure": {"origin_choice": 2, "cell": {"a": 3.905, "b": 12.344, "c": 7.621}, "sites": [["Sr", "4e", 0.25, 0.6088, 0.1206], ["Sr", "4e", 0.25, 0.6082, 0.6289], ["Co", "2a", 0.25, 0.25, 0.1257], ["Co", "2a", 0.25, 0.25, 0.6249], ["O", "2a", 0.25, 0.25, 0.3597], ["O", "2a", 0.25, 0.25, 0.8912], ["O", "2b", 0.25, 0.75, 0.3757], ["O", "2b", 0.25, 0.75, 0.8739], ["O", "4e", 0.25, 0.09, 0.1265], ["O", "4e", 0.25, 0.0974, 0.6242]], "relaxed_in": "r²SCAN+U (U = 2.3 eV on Co)", "starting_structure": "a calculated one from the Materials Project"}, "values": {"filled_shells": {"Co 3d": {"electrons_per_atom": 6.7, "centre_eV": -5.43, "lower_mark_eV": -7.4, "upper_mark_eV": -2.0}, "O 2p": {"electrons_per_atom": 5.1, "centre_eV": -2.58, "lower_mark_eV": -5.3, "upper_mark_eV": -1.1}}, "states_at_the_fermi_level_per_eV_per_atom": 0.047, "mean_states_per_eV_per_atom_in_ranges_from_the_fermi_level": {"−1.5 to 0 eV": 0.54, "−0.3 to 0 eV": 0.048, "0 to 0.3 eV": 0.053, "0 to 1.5 eV": 0.32}, "shares_at_the_fermi_level_percent": {"O 2p": 72, "Co 3d": 21, "Sr 4d": 2, "the rest": 4}, "states_at_the_fermi_level_per_eV_per_atom_of_its_element": {"Sr 4d": 0.004, "Co 3d": 0.07, "O 2p": 0.06}}, "ground_state": {"method": "r²SCAN+U", "program": "our DFT code", "energy_above_hull_meV_per_atom": 6, "magnetic_order": "ferromagnetic", "kind_of_order_is_decided_in_this_method": false}, "notes_on_the_results": {"notes": ["Within 1.5 eV of the Fermi level the density of states, per eV and atom and averaged over about 0.1 eV, is highest (1.23) at −1.15 eV. It stays above half of that from −2.88 to −0.88 eV, which reaches beyond those 1.5 eV. Within 1.5 eV of the Fermi level it is lowest (0.047) at −0.15 eV.", "The remaining notes are on the crystal's structure and ground state.", "Another structure of this formula, one from the Materials Project in space group C2/m, lies 5 meV per atom below the crystal.", "The magnetic order is undecided, since the lowest states are too close to rank with confidence.", "The electrons with a U may settle in several states, and this is the lowest that a search found in this cell.", "The crystal comes out as a metal with its U, which suits insulators: a U favours moments, and an order of charges or orbitals that would open a gap can be missed."]}, "run_times": {"this_property": ["Our DFT code, r²SCAN+U single point with density of states, 2 runs (28 atoms, 135 k-points, 918-point k-mesh for the density of states, spin-polarised): 3.3 to 6.2 min each on 16 vCPUs (Intel Xeon).", "Of these, the runs added for the analysis of the shells (methods run: r²SCAN+U) used 53 vCPU-minutes.", "Of these, the runs added for the analysis of the Fermi level (methods run: r²SCAN+U) used 98 vCPU-minutes.", "A calculation may also rest on runs that weren't added for it."]}}